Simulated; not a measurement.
{"formula": "Ti3C2", "space_group": "P6_3/mmc", "property": "relaxed structure and formation energy", "method": {"name": "r²SCAN", "program": "dft", "known_error": "On alloys and other crystals with few anions or none in our tests, it missed measured formation enthalpies by 0.05 eV per atom and volumes by 1.5% on average. Its competing phases and elements may have used any of our builds. Put on one zero, their energies agreed within 0.13 meV per atom in nine of ten, but about one magnetic run in fifty ended in another state."}, "notes": ["A learned potential took the relaxation's first steps, and DFT finished it. No distortion of lower symmetry was looked for, except any that an order of spins or orbitals brings, so the crystal may be unstable against one.", "The hull is built from a list of measured and predicted phases of these elements, in the same method. Most of those were relaxed by a learned potential and then loosely by DFT, which in a few left the potential's cell as it was.", "In our tests the cohesive energies of 22 transition metals missed by 0.4 eV per atom on average, and a compound carries its elements' errors in proportion.", "The states at the Fermi level are averaged over about 0.1 eV.", "A label such as Ti1 counts that element's sites, in the structure's order.", "The formation energy is relative to ω-Ti (lower in r²SCAN than its usual form) and graphite.", "The relaxed crystal is itself among the listed phases, one from the Materials Project."], "values": {"formation_energy_eV_per_atom": -0.814, "energy_above_hull_meV_per_atom": 89, "cohesive_energy_eV_per_atom": 6.67, "band_gap_eV": 0.0, "states_at_fermi_level_per_eV_per_atom": 0.27, "unenhanced_sommerfeld_coefficient_mJ_per_K2_per_mol_of_atoms": 0.64, "density_g_per_cm3": 4.53, "volume_Å3_per_atom": 12.3, "magnetic_order": "none", "dimensions_of_bonding": 3, "is_polar": false, "nearest_neighbours_Å": {"Ti–C": 2.06}, "neighbours": {"Ti1": "6 C at 2.19 Å and 12 Ti (6 at 2.95 and 6 at 3.06 Å) [TiC₆ octahedron]", "Ti2": "3 C at 2.06 Å and 10 Ti (1 at 2.85, 3 at 2.95 and 6 at 3.06 Å)", "C": "6 Ti (3 at 2.06 and 3 at 2.19 Å)"}, "lowest_mixture_of_other_formulas": [{"formula": "Ti6C5", "space_group": "C2/m", "share_of_atoms": 0.55, "formation_energy_eV_per_atom": -0.984, "structure_is_from": "Alexandria"}, {"formula": "Ti2C", "space_group": "Fd-3m", "share_of_atoms": 0.45, "formation_energy_eV_per_atom": -0.747, "structure_is_from": "the Materials Project"}], "energy_above_that_mixture_meV_per_atom": 64}, "structure": {"cell": {"a": 3.064, "c": 15.122}, "sites": [["Ti", "2a", 0, 0, 0], ["Ti", "4f", "1/3", "2/3", 0.1558], ["C", "4f", "1/3", "2/3", 0.5858]], "relaxed_in": "r²SCAN", "before_relaxation": {"source": "a calculated one from the Materials Project", "space_group": "P6_3/mmc", "cell": {"a": 3.067, "c": 15.117}, "sites": [["Ti", "2a", 0, 0, 0], ["Ti", "4f", "1/3", "2/3", 0.1561], ["C", "4f", "1/3", "2/3", 0.5859]]}}, "notes_on_the_results": {"notes": ["Through its 6 C, Ti1 shares edges with 12 Ti, and corners with 6 Ti (Ti–C–Ti 175°). Through its 3 C, Ti2 shares edges with 3 Ti, and corners with 9 Ti (Ti–C–Ti 96 to 175°).", "The crystal lies 89 meV per atom above another structure of this formula, one from Alexandria in space group Fddd. That structure has a formation energy of −0.903 eV per atom and 12.1 Å³ per atom, and is listed with 20 atoms in its primitive cell. On its own mesh of k-points, that structure's gap is zero in r²SCAN.", "No lower state came from starting with parallel spins.", "Its electrons could fill whole bands, but these overlap the next by at least 0.74 eV."]}, "run_times": {"relaxation_and_ground_state": ["The learned potential PET-MAD, first guess at the structure, which DFT may not use (10 atoms): 10 s on 4 vCPUs (Intel Xeon).", "r²SCAN single point, 4 runs (10 atoms): from 3 s (432 k-points, light settings) to 8 s (1,024 k-points) on 4 vCPUs, summing to 24 s.", "r²SCAN single point (10 atoms, 432 k-points, spin-polarised, light settings): 5 s on 16 vCPUs (AMD EPYC).", "r²SCAN relaxation (10 atoms, 432 k-points, 5 steps): 17 s on 4 vCPUs (Intel Xeon Platinum 8488C).", "r²SCAN single point with band energies (10 atoms, 507 k-points, bands at 164 k-points): 15 s on 4 vCPUs (Intel Xeon 6975P-C).", "Together these used 5.7 vCPU-minutes."]}}